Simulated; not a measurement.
{"formula": "Cs4NaHg3F12", "space_group": "Im-3m", "property": "magnetic moments under pressure", "method": {"name": "r²SCAN, from cells of slightly less and more volume with the shape and atoms relaxed, at 0 K", "program": "dft", "known_error": "In our tests of r²SCAN on three strongly magnetic metals, the net moment's fall with pressure was within 12% of the measured one in two of them, but three times too small in YFe₂, and in 29 crystals whose d ln m/d ln V was 1 or more, another meta-GGA found no magnetic order in half, and typically differed by a factor of two in the rest."}, "notes": ["The values leave out spin–orbit coupling.", "The remaining notes are on the crystal's structure and ground state.", "Without a U, r²SCAN can turn an insulating oxide or halide with moments into a metal.", "r²SCAN can give a metal moments that are too large, or that the real one lacks, and can choose the wrong order."], "caution": "The crystal's structure or ground state is in some doubt; see the notes after the results.", "structure": {"cell": {"a": 9.09}, "sites": [["Cs", "8c", 0.25, 0.25, 0.25], ["Na", "2a", 0, 0, 0], ["Hg", "6b", 0, 0.5, 0.5], ["F", "12d", 0.25, 0, 0.5], ["F", "12e", 0.2595, 0, 0]], "relaxed_in": "r²SCAN", "starting_structure": "a calculated one from the Alexandria database"}, "values": {"log_moment_slope_with_log_volume": 0.15, "hydrostatic_bulk_modulus_GPa": 45.4}, "ground_state": {"method": "r²SCAN", "program": "dft", "energy_above_hull_meV_per_atom": 0, "magnetic_order": "ferromagnetic"}, "notes_on_the_results": {"notes": ["With 2% less and more volume (steps of 0.02 in ln V), and the shape and atoms relaxed, in the same magnetic order, the pressure changes by +0.96 and −0.85 GPa, which is a bulk modulus of 45.4 GPa.", "The integral of the spin density's size, which is 0.06 μB per atom, changes by −0.31% when squeezed and by +0.27% when stretched, so d ln m/d ln V is 0.15. The net moment doesn't change.", "The remaining notes are on the crystal's structure and ground state.", "The ground state's Fermi level lies about 0.2 eV below a gap of about 2.5 eV, with 1 hole between them for every 20 atoms. A functional without exact exchange, or a high symmetry, can spread out a carrier that the real crystal traps."]}, "run_times": {"this_property": ["r²SCAN relaxation in a fixed cell, 3 runs (20 atoms, 7×7×7 k-mesh, spin-polarised, 3 steps): 14 to 32 s each on 16 vCPUs, summing to 76 s."]}}